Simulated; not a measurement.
{"series": "Ni(tmeda)Cl* + AlH(CH3)2Cl* → NiH(tmeda)Cl* + Al(CH3)2Cl* (tmeda is tetramethylethylenediamine, C6H16N2), on the clean faces of conductors", "what_changes": "the face", "about": "These values are gathered from the members' own records, and the series may have further members that aren't given here. A pair of members is compared in the methods that have both. The methods disagree on it if two put it in opposite orders, each by more than any stated margin, and it's otherwise too close to tell if one is within that margin. Signs are counted likewise. A percentage is null where the mean size is within the margin. Agreement between methods doesn't show that they're right.", "quantities": [{"quantity": "the reaction's energy, in eV", "methods_and_checks": ["Plane-wave PAW DFT. rev-vdW-DF2 made the structures and vibrations, from starts that learned potentials proposed, and r²SCAN+rVV10, optB88-vdW and RPBE are single points on those structures. optB88-vdW is close kin to rev-vdW-DF2, so their agreement shows little, and RPBE has no dispersion, so it binds large fragments too weakly. A star marks what is adsorbed. Each fragment is alone in its cell on a clean face, where a film that grows is crowded and rough. Energies are electronic, with no zero-point energy unless they say so. Against 9 binding energies of H, O and small molecules on Ru, Rh and Ir, derived from measurements, the mean absolute error was 0.33 eV (29% of the mean size) in rev-vdW-DF2, 0.49 (43%) in r²SCAN+rVV10, 0.33 (29%) in optB88-vdW and 0.29 (25%) in RPBE. In rev-vdW-DF2, all of them were too strong. RPBE's error is mostly that of NH₃ and two alkanes, which it binds too weakly or not at all. In rev-vdW-DF2, 7 differences between them of over 0.2 eV (0.61 on average) were 25% off, and 100% had the right sign. So rev-vdW-DF2 missed our pass mark (0.2 eV and 25%, with differences under 50% off and 85% right in sign). Trends between faces are barely tested. No measured case had a halogen, a precursor or a large ligand, or was on Mo or a compound. In all 26 whole reactions that were checked against tabulated enthalpies (of metal halides, carbonyls and RuO₄), all four methods put the way from the gaseous precursor to the film too far uphill, by a mean 1.6 to 1.9 eV a molecule (47% to 57% of the mean size). Their spread doesn't show this error, and how it's shared among the steps is unknown."], "members": [{"member": "NiAl(100)", "rev-vdW-DF2": -0.19, "r²SCAN+rVV10": -0.32, "optB88-vdW": -0.18, "RPBE": -0.21}, {"member": "NiAl(110)", "rev-vdW-DF2": -0.83, "r²SCAN+rVV10": -0.99, "optB88-vdW": -0.71, "RPBE": -0.73}, {"member": "Ni₂Al₃(10-11)", "rev-vdW-DF2": -0.03, "r²SCAN+rVV10": -0.1, "optB88-vdW": 0.05, "RPBE": 0.14}], "agreement": {"margin": 0.05, "all methods but RPBE": {"on_each_member's_sign": {"agree": 2, "disagree": 0, "too_close_to_tell": 1}, "on_each_pair's_order": {"agree": 3, "disagree": 0}}, "all methods": {"on_each_member's_sign": {"agree": 2, "disagree": 1}, "on_each_pair's_order": {"agree": 3, "disagree": 0}}, "r²SCAN+rVV10 against rev-vdW-DF2": {"on_each_member's_sign": {"agree": 2, "disagree": 0, "too_close_to_tell": 1}, "on_each_pair's_order": {"agree": 3, "disagree": 0}, "mean_difference": -0.12, "mean_absolute_difference_as_percent_of_the_mean_size": 34.3, "mean_absolute_difference_in_changes_between_members_as_percent_of_their_mean_size": 11.3}, "optB88-vdW against rev-vdW-DF2": {"on_each_member's_sign": {"agree": 2, "disagree": 0, "too_close_to_tell": 1}, "on_each_pair's_order": {"agree": 3, "disagree": 0}, "mean_difference": 0.07, "mean_absolute_difference_as_percent_of_the_mean_size": 20.0, "mean_absolute_difference_in_changes_between_members_as_percent_of_their_mean_size": 13.7}, "RPBE against rev-vdW-DF2": {"on_each_member's_sign": {"agree": 2, "disagree": 0, "too_close_to_tell": 1}, "on_each_pair's_order": {"agree": 3, "disagree": 0}, "mean_difference": 0.0833, "mean_absolute_difference_as_percent_of_the_mean_size": 27.6, "mean_absolute_difference_in_changes_between_members_as_percent_of_their_mean_size": 23.8}}}, {"quantity": "the barrier, as the rise from the reactants to the highest of them, the top and the products, in eV", "methods_and_checks": ["Plane-wave PAW DFT. rev-vdW-DF2 made the structures and vibrations, from starts that learned potentials proposed, and r²SCAN+rVV10, optB88-vdW and RPBE are single points on those structures. optB88-vdW is close kin to rev-vdW-DF2, so their agreement shows little, and RPBE has no dispersion, so it binds large fragments too weakly. A star marks what is adsorbed. Each fragment is alone in its cell on a clean face, where a film that grows is crowded and rough. Energies are electronic, with no zero-point energy unless they say so. Against 15 barriers of small molecules on Ru, Rh, Ir and NiAl, derived from measurements (three are those of functionals that match molecular beams, one of them RPBE), the mean absolute error was 0.41 eV (46% of the mean size) in rev-vdW-DF2, 0.50 (55%) in r²SCAN+rVV10, 0.35 (39%) in optB88-vdW and 0.16 (18%) in RPBE. On average rev-vdW-DF2 put the 7 from the gas 0.56 eV (77%) too low, the 5 splittings on the surface 0.29 eV (31%) too low and the 3 recombinations 0.28 eV (22%) too high. In rev-vdW-DF2, 29 differences between them of over 0.2 eV (0.87 on average) were 58% off, and 86% had the right sign. So rev-vdW-DF2 missed our pass mark (0.2 eV and 25%, with differences under 50% off and 85% right in sign). RPBE met it. Trends between faces are barely tested. No measured case had a halogen, a precursor or a large ligand, or was on Mo or a silicide. In all 26 whole reactions that were checked against tabulated enthalpies (of metal halides, carbonyls and RuO₄), all four methods put the way from the gaseous precursor to the film too far uphill, by a mean 1.6 to 1.9 eV a molecule (47% to 57% of the mean size). Their spread doesn't show this error, and how it's shared among the steps is unknown."], "members": [{"member": "NiAl(100)", "rev-vdW-DF2": 0.64, "r²SCAN+rVV10": 0.69, "optB88-vdW": 0.57, "RPBE": 0.67}, {"member": "NiAl(110)", "note": "The Al–H distance is already 2.08 Å in the minimum before this saddle, which is past what counts as a bond. Further bonds part past its top.", "rev-vdW-DF2": 0.0, "r²SCAN+rVV10": 0.0, "optB88-vdW": 0.0, "RPBE": 0.35}, {"member": "Ni₂Al₃(10-11)", "rev-vdW-DF2": 0.98, "r²SCAN+rVV10": 0.94, "optB88-vdW": 1.05, "RPBE": 1.41}], "agreement": {"margin": 0.05, "all methods but RPBE": {"on_each_member's_sign": {"agree": 2, "disagree": 0, "too_close_to_tell": 1}, "on_each_pair's_order": {"agree": 3, "disagree": 0}}, "all methods": {"on_each_member's_sign": {"agree": 2, "disagree": 0, "too_close_to_tell": 1}, "on_each_pair's_order": {"agree": 3, "disagree": 0}}, "r²SCAN+rVV10 against rev-vdW-DF2": {"on_each_member's_sign": {"agree": 2, "disagree": 0, "too_close_to_tell": 1}, "on_each_pair's_order": {"agree": 3, "disagree": 0}, "mean_difference": 0.00333, "mean_absolute_difference_as_percent_of_the_mean_size": 5.6, "mean_absolute_difference_in_changes_between_members_as_percent_of_their_mean_size": 9.2}, "optB88-vdW against rev-vdW-DF2": {"on_each_member's_sign": {"agree": 2, "disagree": 0, "too_close_to_tell": 1}, "on_each_pair's_order": {"agree": 3, "disagree": 0}, "mean_difference": 0.0, "mean_absolute_difference_as_percent_of_the_mean_size": 8.6, "mean_absolute_difference_in_changes_between_members_as_percent_of_their_mean_size": 14.3}, "RPBE against rev-vdW-DF2": {"on_each_member's_sign": {"agree": 2, "disagree": 0, "too_close_to_tell": 1}, "on_each_pair's_order": {"agree": 3, "disagree": 0}, "mean_difference": 0.27, "mean_absolute_difference_as_percent_of_the_mean_size": 50.0, "mean_absolute_difference_in_changes_between_members_as_percent_of_their_mean_size": 40.8}}}]}